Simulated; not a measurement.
{"formula": "Ba4LaSn3O12", "space_group": "Im-3m", "property": "band gap", "method": {"name": "HSE06, without phonons or spin–orbit coupling", "program": "dft", "known_error": "In our tests HSE06 and r²SCAN disagreed on which magnets are half-metals, as on Co₂MnSi and Co₂FeSi, and we have no test of one spin's gap against measurement."}, "notes": ["HSE06 exaggerates a metal's splitting of the spins, and can make a half-metal of one that really has no such gap, or no moments.", "The calculation keeps the crystal's symmetry, so it could miss a gap that needs orbitals or charges to order, or atoms to pair.", "The remaining notes are on the crystal's structure and ground state.", "Without a U, r²SCAN can turn an insulating oxide or halide with moments into a metal.", "r²SCAN can give a metal moments that are too large, or that the real one lacks, and can choose the wrong order."], "caution": "The crystal's structure or ground state is in some doubt; see the notes after the results.", "structure": {"cell": {"a": 8.538}, "sites": [["Ba", "8c", 0.25, 0.25, 0.25], ["La", "2a", 0, 0, 0], ["Sn", "6b", 0, 0.5, 0.5], ["O", "12d", 0.25, 0, 0.5], ["O", "12e", 0.2692, 0, 0]], "relaxed_in": "r²SCAN", "starting_structure": "a calculated one from the Alexandria database"}, "values": {"band_gap_eV": 0.0, "gap_of_one_spin_eV": 4.87, "sizes_of_the_largest_moments_within_atomic_spheres_μB": {"O": 0.13}}, "ground_state": {"method": "r²SCAN", "program": "dft", "energy_above_hull_meV_per_atom": 74, "band_gap_eV": 0.0, "band_gap_with_spin_orbit_eV": 0.0, "magnetic_order": "ferromagnetic", "kind_of_order_is_decided_in_this_method": false}, "notes_on_the_results": {"notes": ["It is a half-metal in HSE06: the majority spin has a gap of 4.87 eV, with the Fermi level about 0.3 eV above the gap's lower edge.", "In r²SCAN it is a half-metal too.", "The remaining notes are on the crystal's structure and ground state.", "The magnetic order is undecided, since a rougher run with opposed spins, which are slight within the atomic spheres, ended near or below parallel spins and wasn't followed up.", "The ground state's Fermi level lies about 0.1 eV below a gap of about 3.7 eV, with 1 hole between them for every 20 atoms. A functional without exact exchange, or a high symmetry, can spread out a carrier that the real crystal traps."]}, "run_times": {"this_property": ["HSE06 single point with band energies (20 atoms, 4×4×4 k-mesh, bands at 2 k-points, spin-polarised): 88 s on 16 vCPUs (AMD EPYC)."]}}